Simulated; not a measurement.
{"formula": "TbRu2P2", "space_group": "I4/mmm", "property": "Mössbauer parameters", "of": {"nucleus": "99Ru"}, "method": {"name": "r²SCAN", "program": "our DFT code", "known_error": "In our tests its isomer shifts missed 11 measured ones by 0.06 mm/s on average, of a range of 1.9."}, "notes": ["The parameters are for atoms at rest. Velocities are for the γ ray of 89.4 keV. The coupling is eQVzz, for the excited level's tabulated quadrupole moment Q of +231 mb (Stone, IAEA, INDC(NDS)-0833, 2021).", "The isomer shift is against Ru metal, from the density at the nucleus by a straight line that is fitted to the measured shifts of 11 sites. Four of those are complex ions, which we calculated in salts of our own choice. We haven't compared this nucleus's calculated couplings with measured ones. Any hyperfine field from the 4f moments of Tb is left out.", "The remaining notes are on the crystal's structure and ground state.", "Tb is calculated as trivalent, with its 4f electrons held in the core, so their moment and levels are left out. Its PAW file is pslibrary's, regenerated with an added f projector that was set by agreement with VASP."], "structure": {"cell": {"a": 4.033, "c": 9.575}, "sites": [["Tb", "2a", 0, 0, 0], ["Ru", "4d", 0, 0.5, 0.25], ["P", "4e", 0, 0, 0.3739]], "relaxed_in": "r²SCAN", "starting_structure": "a calculated one from the Materials Project"}, "values": {"sites": {"Ru": {"isomer_shift_mm_per_s": -0.44, "quadrupole_coupling_mm_per_s": 0.03, "Vzz_1e21_V_per_m2": 0.43, "asymmetry": 0, "Vzz_axis": "along c"}}}, "ground_state": {"method": "r²SCAN", "program": "our DFT code", "energy_above_hull_meV_per_atom": 0, "magnetic_order_without_4f_moments": "none"}, "notes_on_the_results": {"notes": ["By Löwdin's projections, Ru's d orbitals hold 7.54 electrons, and dxy + dx²−y² − (dxz + dyz)/2 − dz² is −0.16, with z along the axis of Vzz. These counts move charge from anions to cations, so they compare only between sites with like neighbours, and to about 0.03 electron. A positive imbalance makes Vzz more positive, but uneven p orbitals, which aren't counted, often outweigh it."]}, "run_times": {"this_property": ["Our DFT code, r²SCAN single point with electric field gradients, 2 runs (5 atoms): 16 s (3,087 k-points) and 21 s (4,800 k-points) on 4 vCPUs (AMD EPYC).", "Our DFT code, r²SCAN single point (5 atoms, 1,152 k-points): 11 s on 4 vCPUs (AMD EPYC).", "Together these used 3.2 vCPU-minutes."]}}